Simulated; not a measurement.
{"what": "The least recoil energy that knocks SiHCl₂ off a surface, as in sputtering and in the ion step of plasma atomic layer etching", "surface": "Si(110), with one H on each top Si atom, then modified (added HCl: 6 in the cell, or 4.8 per nm²)", "kick": "It's given to the group SiHCl₂, led by its Si, along the outward normal. All its atoms get the same velocity, whereas a real collision usually hits one. Of a recoil of the Si alone, only 28% would be the motion of the group as a whole, so its threshold could be quite different.", "series": "Other records change the material, its ending, the modifier, its coverage, the kicked atoms or the angle.", "method": "Born–Oppenheimer molecular dynamics in plane-wave PAW DFT, with r²SCAN in VASP, a cutoff of 400 eV and no dipole correction. It has a shifted 2×2 mesh, Gaussian smearing of 0.08 eV, whose free energy it follows, and the PAW files Cl, H and Si.", "search": "The kicked atoms are given one common velocity, and the rest start still, at 0 K. Velocity Verlet moves them on VASP's forces, with no thermostat and a time step that keeps each move under about 0.1 Å. As bonds stretch, the electrons are solved again from spin-polarised starts, and a lower state is taken. A trial near the threshold then goes back to about where that state became the lower. The energy that it still gains is added to the outward motion of the kicked atoms and their ligands. A trial ends once the leading atom has turned back, or has come clear, with whatever it carries, by 2.5 Å more than the covalent radii's sum and at least 4 Å, or by 0.8 Å less once it's over the whole slab and pulled by under 0.2 eV/Å. One that does neither in 1.6 ps or 700 steps, or that nears the slab's next image, counts as not leaving. One that is clear counts as leaving if it has energy to spare. That is its kinetic energy along the normal, less the binding that remains and the numerical drift of the total energy, of which a hot molecule, or one with atoms that weren't kicked, is charged only its rise's share. The binding comes from the slab and the fragment calculated apart, each neutral and as it stands. Kicks are tried until one that takes it off and one that doesn't lie within 6%. That assumes that a stronger kick never does less, which can fail where the atom runs into others or can take them with it. Where that seemed likely, a weaker kick was tried too.", "limits": "This is one site and one direction, and counts only the first flight. What leaves is taken to be neutral, and the electrons stay in their lowest state that was found. Their total spin is free to change, which a real flight may be too quick for, and would then cost more. There are no vibrations, which would spread the threshold, and no spin–orbit coupling, which would lower it for a heavy open-shell atom. It isn't the ion energy at which sputtering begins, since an ion passes on only part of its energy, and that has to be turned outwards.", "check_against_measurements": "Three thresholds in r²SCAN were checked against electron-beam damage. A threshold's largest part is the energy to free an atom, which was checked by 24 elements' cohesive energies, without zero-point or spin–orbit terms. In r²SCAN those are a mean of 0.36 eV (6%) off, and the differences between elements 0.51 eV (25%), of which 94% have the right sign. The three thresholds meet the marks that were set beforehand, but those differences miss theirs, of 20%, so a comparison between elemental solids is rough. Si's own cohesive energy is 4.67 eV, 0.2% over its sublimation enthalpy at 298 K (CODATA, 1989). Its bonds to other elements weren't checked.", "slab": "Cl₆H₃₀Si₆₀, over 125 Å². The slab was cut from the bulk crystal, with 5 atomic layers and an H-capped back. The lowest layer and its H are held. The modified layer is the lowest, in r²SCAN+rVV10 in our DFT code, of those that learned potentials proposed after 14,378 trial structures. A plasma leaves a layer that is less ordered, and often thicker. Its lattice is r²SCAN+rVV10's, from our DFT code. Its free atoms were relaxed in r²SCAN in VASP, to a largest force of 0.04 eV/Å.", "threshold_in_r²SCAN": {"eV": 4.74, "between_eV": [4.609, 4.862], "found": "as the middle of those two kicks, to within 2.7%", "the_Si_leaves_just_above_it_as": "SiHCl₂", "ratio_to_the_frozen_removal_energy": 1.65}, "the_kicked_atoms": {"about": "In r²SCAN, before the kick. Bonds are judged by distance, up to 1.25 times the covalent radii's sum, but none is counted between a compound's cations, and only one for an H on a non-metal. Bader's charges scatter by about 0.1 e between like atoms, and divide a bond between the host's own atoms unreliably.", "kicked_mass_Da": 100.0, "depth_of_the_Si_under_the_highest_atom_Å": 1.91, "bonds_to_the_rest_Å": {"Si–Si": [2.33]}, "bonds_within_the_group_Å": {"Si–Cl": [2.05, 2.05], "Si–H": [1.47]}, "Bader_charges_e": {"the_kicked_Si": 1.9, "the_whole_group": -0.19, "mean_of_the_atoms_that_hold_it": {"Si": 0.81}}, "the_slab's_gap_on_these_k_points_eV": 2.21}, "frozen_removal_energy": {"about": "The energy to take the kicked atoms far away with every atom frozen, theirs and the slab's, as single points on the r²SCAN structure. The slab and the free atoms are each neutral, and each the lowest that a few starting spins led to. The other methods start from r²SCAN's electronic states, and only rVV10 has long-range dispersion. Nothing relaxes, so it's more than a desorption energy.", "eV": {"r²SCAN": 2.88, "r²SCAN+rVV10": 3.25, "PBEsol": 2.98, "RPBE": 2.13, "HSE06": 2.74}, "the_methods": "agree that it costs energy", "spread_eV": 1.12, "spread_%_of_r²SCAN's": 39.1, "moments_in_r²SCAN_μB": {"free SiHCl₂": 1, "the slab that is left": 1.0}}, "tests_of_the_method": {"The frozen removal energy in r²SCAN on a Γ-centred 3×3 mesh": {"eV": 2.88, "difference_eV": 0.0, "difference_%": 0.0}}, "structure": {"about": "In Å, with atoms counted from 0.", "cell": [[11.531, 0.0, 0.0], [0.0, 10.872, 0.0], [0.0, 0.0, 26.4]], "symbols": ["Si", "Si", "Si", "Si", "Si", "Si", "Si", "Si", "Si", "Si", "Si", "Si", "H", "H", "H", "H", "H", "H", "H", "H", "H", "H", "H", "H", "Si", "Si", "Si", "Si", "Si", "Si", "Si", "Si", "Si", "Si", "Si", "Si", "Si", "Si", "Si", "Si", "Si", "Si", "Si", "Si", "Si", "Si", "Si", "Si", "H", "H", "Cl", "H", "H", "H", "H", "H", "H", "Cl", "Si", "Si", "Si", "Si", "Si", "Si", "Si", "Si", "Si", "Si", "Si", "Si", "Si", "Si", "Si", "Si", "Si", "Si", "Si", "Si", "Si", "Si", "Si", "Si", "H", "H", "Cl", "H", "H", "H", "H", "H", "H", "Cl", "H", "Cl", "Cl", "H"], "positions": [[9.609, 4.077, 3.214], [9.609, 9.513, 3.214], [1.922, 4.077, 3.214], [1.922, 9.513, 3.214], [5.766, 4.077, 3.214], [5.766, 9.513, 3.214], [7.687, 0.0, 3.214], [7.687, 5.436, 3.214], [0.0, 0.0, 3.214], [0.0, 5.436, 3.214], [3.844, 0.0, 3.214], [3.844, 5.436, 3.214], [9.609, 3.203, 2.0], [9.609, 8.639, 2.0], [1.922, 3.203, 2.0], [1.922, 8.639, 2.0], [5.766, 3.203, 2.0], [5.766, 8.639, 2.0], [7.687, 0.874, 2.0], [7.687, 6.31, 2.0], [0.0, 0.874, 2.0], [0.0, 6.31, 2.0], [3.844, 0.874, 2.0], [3.844, 6.31, 2.0], [0.004, 6.797, 5.127], [3.847, 6.793, 5.128], [7.679, 6.796, 5.122], [9.608, 2.711, 5.115], [1.924, 2.717, 5.125], [5.764, 2.725, 5.141], [1.923, 9.507, 7.047], [5.765, 9.509, 7.083], [9.613, 9.529, 7.007], [0.004, 5.434, 7.045], [3.841, 5.428, 7.043], [7.686, 5.439, 7.039], [3.832, 1.338, 8.965], [7.711, 1.398, 8.926], [-0.023, 1.358, 8.963], [1.904, 8.143, 8.964], [5.751, 8.124, 9.006], [9.618, 8.174, 8.902], [5.644, 3.913, 11.014], [9.956, 5.264, 12.462], [1.902, 4.074, 10.873], [3.836, 10.822, 10.858], [5.46, 8.187, 13.056], [0.218, 11.125, 11.026], [9.62, 9.052, 10.105], [1.931, 8.685, 12.11], [10.794, 4.598, 14.205], [0.861, 12.168, 11.881], [7.824, 0.548, 10.138], [6.919, 4.648, 11.19], [8.885, 4.338, 12.077], [3.762, 11.69, 12.07], [6.026, 6.824, 13.052], [6.565, 9.331, 14.373], [0.004, 12.233, 5.127], [3.847, 12.229, 5.128], [7.679, 12.232, 5.123], [9.608, 8.147, 5.115], [1.924, 8.153, 5.125], [5.764, 8.161, 5.141], [1.923, 14.942, 7.047], [5.765, 14.945, 7.082], [9.614, 14.965, 7.007], [0.004, 10.87, 7.044], [3.841, 10.865, 7.044], [7.686, 10.874, 7.04], [3.832, 6.773, 8.964], [7.711, 6.833, 8.924], [-0.023, 6.794, 8.964], [1.904, 13.579, 8.965], [5.751, 13.562, 9.006], [9.618, 13.61, 8.902], [5.646, 9.345, 11.014], [9.961, 10.697, 12.464], [1.904, 9.509, 10.872], [3.833, 16.259, 10.858], [5.466, 13.62, 13.053], [0.215, 16.562, 11.027], [9.621, 14.488, 10.105], [1.93, 14.121, 12.111], [10.803, 10.012, 14.199], [0.858, 17.605, 11.882], [7.825, 5.979, 10.133], [6.922, 10.077, 11.191], [8.885, 9.779, 12.076], [4.081, 13.584, 13.567], [3.759, 17.129, 12.069], [6.573, 14.761, 14.372], [6.037, 12.259, 13.04], [9.055, 7.073, 12.822], [9.07, 12.507, 12.84], [4.072, 8.158, 13.564]], "held_atoms": [0, 1, 2, 3, 4, 5, 6, 7, 8, 9, 10, 11, 12, 13, 14, 15, 16, 17, 18, 19, 20, 21, 22, 23], "kicked_atoms": [43, 50, 54, 93], "direction_of_the_kick": [0, 0, 1], "moves_of_over_0.2_Å_by_the_end_of_the_trial_at_4.862_eV": {"Si 32": [-0.04, 0.1, -0.18], "Si 33": [0.01, -0.04, -0.3], "Si 41": [0.05, 0.05, -0.27], "Si 43": [1.58, -0.01, 3.18], "Si 44": [-0.09, 0.13, -0.32], "H 48": [0.24, -0.05, -0.2], "H 49": [-0.14, -0.22, -0.18], "Cl 50": [2.69, 0.11, 1.7], "H 51": [0.22, -0.02, -0.04], "H 54": [1.85, -0.33, 3.6], "H 56": [0.13, 0.16, 0.12], "Cl 57": [-0.08, 0.17, 0.17], "Si 72": [0.0, 0.08, -0.47], "Si 77": [0.16, 0.08, 0.3], "Si 78": [-0.15, -0.13, -0.12], "Si 80": [-0.2, 0.12, 0.12], "Si 81": [-0.36, -0.36, -0.85], "H 83": [-0.33, 0.23, -0.27], "Cl 84": [0.22, 0.25, 0.34], "H 85": [-1.81, -1.14, -0.48], "H 88": [0.27, -0.08, 0.37], "H 89": [-0.25, 0.11, -0.05], "Cl 91": [-0.36, 0.09, 0.27], "H 92": [-0.19, 0.12, 0.17], "Cl 93": [1.63, -0.57, 4.18], "Cl 94": [-0.03, -0.04, 0.37]}}, "run_times": ["r²SCAN relaxation in VASP (96 atoms): 519 s on 32 vCPUs (Intel Xeon).", "single point in VASP (r²SCAN), 7 runs (92 to 96 atoms): 80 to 450 s each on 32 vCPUs (AMD EPYC, Intel Xeon).", "single points of a free atom or molecule in VASP, in several spin states (r²SCAN), 4 runs (4 atoms): 43 to 81 s each on 16 vCPUs (AMD EPYC, Intel Xeon).", "a leg of a r²SCAN trajectory in VASP, 8 runs (96 atoms): 509 to 4,961 s each on 32 vCPUs (AMD EPYC, Intel Xeon).", "single points in VASP (r²SCAN, r²SCAN+rVV10, PBEsol, RPBE), 2 runs (92 to 96 atoms): 128 to 412 s each on 32 vCPUs (AMD EPYC).", "single points of a free atom or molecule in VASP, in several spin states (r²SCAN, r²SCAN+rVV10, PBEsol, RPBE) (4 atoms): 88 s on 16 vCPUs (AMD EPYC).", "r²SCAN single point in VASP, with Bader's charges by critic2 (96 atoms): 114 s on 32 vCPUs (AMD EPYC).", "single points in VASP (r²SCAN, HSE06), 2 runs (92 to 96 atoms): 1,159 to 1,617 s each on 32 vCPUs (AMD EPYC).", "single points of a free atom or molecule in VASP, in several spin states (r²SCAN, HSE06) (4 atoms): 130 s on 16 vCPUs (AMD EPYC)."]}